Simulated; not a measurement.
{"formula": "CoTaS4", "space_group": "Pmn2_1", "property": "spin–orbit splittings at the band edges", "method": {"name": "r²SCAN with spin–orbit coupling", "program": "dft", "known_error": "In our tests on 11 semiconductors with no atom heavier than tellurium, r²SCAN's split-off energies were typically 5% under the measured ones (in Carrier and Wei, arXiv:cond-mat/0403409), while its gaps are usually too narrow, and its spin splittings have had only one test against measurement (Sakano et al., arXiv:1205.3005)."}, "notes": ["The bands, and so the gap, were made self-consistent with spin–orbit coupling, with no atom moved.", "Coordinates of k are in the reciprocal axes of the conventional cell."], "caution": "Some of these results are doubtful; see the notes after them.", "values": {"r²SCAN_gap_without_the_coupling_eV": 0.21, "r²SCAN_gap_with_the_coupling_eV": 0.21, "valence_top_at": "near k = (0.05, 0.49, 0.01)", "conduction_bottom_at": "Γ", "valence_spin_splitting_meV": 16, "conduction_spin_splitting_meV": 0, "conduction_spin_splitting_coefficient_α_eV_Å": 0.16}, "structure": {"cell": {"a": 3.354, "b": 11.272, "c": 11.67}, "sites": [["Co", "2a", 0, 0.03, 0], ["Co", "2a", 0, 0.2285, 0.494], ["Ta", "2a", 0, 0.5557, 0.9906], ["Ta", "2a", 0, 0.7549, 0.503], ["S", "2a", 0, 0.0558, 0.4016], ["S", "2a", 0, 0.181, 0.8676], ["S", "2a", 0, 0.3563, 0.1136], ["S", "2a", 0, 0.3797, 0.6258], ["S", "2a", 0, 0.555, 0.3807], ["S", "2a", 0, 0.7139, 0.8671], ["S", "2a", 0, 0.8574, 0.0923], ["S", "2a", 0, 0.9127, 0.6273]], "relaxed_in": "r²SCAN+rVV10", "starting_structure": "a guess, made by putting other elements into another crystal's structure, and relaxing or resizing it with learned potentials"}, "ground_state": {"method": "r²SCAN+rVV10", "program": "dft", "energy_above_hull_meV_per_atom": 0, "magnetic_order": "none"}, "notes_on_the_results": {"notes": ["r²SCAN's gap with the coupling, 0.21 eV, is well under HSE06's with spin–orbit coupling, 0.41, which can make the spin splittings many times too large.", "Without the coupling, neither edge is a threefold level that lies clear of the other bands, so no split-off energy is given.", "Spins at the valence edge: the band's two branches lie 16 meV apart. The edge lies 0.091 Å⁻¹ from the zone-boundary point k = (0, 0.5, 0), where time reversal makes them meet, and 23 meV higher than the band there. That is more than the splitting, so the edge has been moved by something else, and no linear coefficient describes it. Close to that point the band's branches part by 2αk, with α of 0.18 eV Å along [1 0 0] and next to nothing across it, which doesn't count as the edge's.", "Spins at the conduction edge: the band's two branches lie within 1 meV of each other. Near Γ they part by 2αk, with a linear coefficient α of 0.16 eV Å along [1 0 0] and next to nothing across it. The spins keep mostly to one axis, along [0 1 0]. Their component along it makes up 91% of their squared length, with each direction of k weighted by its splitting squared. Rashba's pattern makes up 22% of the spins' squared length, with the same weights.", "The remaining notes are on the crystal's structure and ground state.", "In r²SCAN+rVV10, a gap as narrow as this crystal's is often half the real one, or less."]}, "run_times": {"this_property": ["r²SCAN single point (24 atoms, 24 k-points): 24 s on 4 vCPUs (AMD EPYC).", "r²SCAN single point (24 atoms, 108 k-points): 17 s on 16 vCPUs (AMD EPYC).", "r²SCAN single point with band energies (24 atoms, 48 k-points, bands at 62 k-points): 28 s on 16 vCPUs (AMD EPYC).", "r²SCAN single point with band energies, 2 runs (24 atoms, 48 k-points): 38 s (bands at 9 k-points) and 38 s (bands at 6 k-points) on 4 vCPUs (AMD EPYC).", "r²SCAN+SOC single point with band energies (24 atoms, 32 k-points, with a search for the band edges over many further k-points): 2.5 min on 16 vCPUs (AMD EPYC).", "Together these used 59 vCPU-minutes."]}}